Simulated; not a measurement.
{"formula": "CaCuSiO4·H2O", "space_group": "P2_1/c", "property": "refractive index and optical absorption", "method": {"name": "r²SCAN by independent particles, moved to HSE06's gap, without excitons, local fields, phonons or spin–orbit coupling", "program": "dft", "known_error": "We have no test on magnets, and in our tests on 54 other crystals with direct gaps over 1.2 eV, it missed the refractive index measured below the gap by 3% on average."}, "notes": ["The onsets share the error of HSE06's gap. In our tests on nine magnetic oxides of copper, HSE06's gap was always wider than the measured one, by 1.4 eV on average.", "The remaining notes are on the crystal's structure and ground state.", "r²SCAN can choose the wrong magnetic order, or give one to a crystal that really has none."], "caution": "Some of these results are doubtful; see the notes after them.", "values": {"refractive_index_at_long_wavelengths": 1.69, "electronic_permittivity": 2.87, "refractive_index_at_589_nm": 1.72, "refractive_index_at_589_nm_by_polarisation": {"at 25° from a": 1.7, "along b": 1.72, "at 38° from c": 1.73}, "birefringence_at_long_wavelengths": 0.023, "birefringence_at_589_nm": 0.031, "abbe_number": 37, "onset_of_direct_absorption_at_1_per_μm_eV": 4.2, "onset_above_band_gap_eV": 0.02, "onset_of_direct_absorption_at_10_per_μm_eV": 4.24, "direct_absorption_at_589_nm_per_μm": 0, "efficiency_of_an_ideal_solar_cell_0.5_μm_thick_by_direct_absorption_percent": 0.0}, "measured": ["Measured: refractive index 1.729 (stringhamite, at 589 nm, greatest principal value).", "Measured: refractive index 1.709 (stringhamite, at 589 nm, least principal value).", "Measured: refractive index 1.717 (stringhamite, at 589 nm, middle principal value)."], "structure": {"cell": {"a": 5.023, "b": 16.06, "c": 5.341, "beta": 102.8}, "sites": [["Ca", "4e", 0.1512, 0.1766, 0.3464], ["Cu", "2a", 0, 0, 0], ["Cu", "2d", 0.5, 0, 0.5], ["H", "4e", 0.1492, 0.6683, 0.7327], ["H", "4e", 0.3262, 0.7389, 0.9074], ["Si", "4e", 0.4812, 0.1115, 0.9708], ["O", "4e", 0.1444, 0.709, 0.8693], ["O", "4e", 0.1856, 0.6032, 0.4628], ["O", "4e", 0.3433, 0.0537, 0.1682], ["O", "4e", 0.3491, 0.0862, 0.6735], ["O", "4e", 0.3998, 0.2061, 0.029]], "relaxed_in": "r²SCAN", "starting_structure": "a measured one from the Crystallography Open Database"}, "ground_state": {"method": "r²SCAN", "program": "dft", "energy_above_hull_meV_per_atom": 3, "magnetic_order": "antiferromagnetic"}, "notes_on_the_results": {"notes": ["Every transition is moved up by 2.34 eV, which makes the least direct gap 4.20 eV, as in HSE06. The band gap in HSE06 is 4.18 eV, and without phonons nothing is absorbed between the two.", "The transition across r²SCAN's least direct gap is forbidden or nearly so: its Kane energy 2|p|²/m is under 0.01 eV. No transition at that point up to 3.0 eV higher has a mean Kane energy of 1 eV. But absorption is strong just above that gap, so the transition across the least direct gap doesn't describe the edge.", "Some polarisation reaches 1 per μm at 4.20 eV, but from 4.45 to 4.86 eV none does, and only at 4.94 eV do they all. The first polarisation lies at 42° from a and the last along b, 90° apart. In between, the strongest absorption falls back to 0.00 per μm, at 4.57 eV.", "Up to 11 eV, the mean ε₂, smoothed, has peaks of 1.2 at 4.3 eV, 1.8 at 5.7 eV, 0.56 at 6.7 eV and 0.57 at 7.4 eV.", "The shift exceeds the gap that it corrects, so the strength of the absorption near the edge is uncertain. Where that absorption is strong, the index is uncertain too, even at long wavelengths. In a magnet one shift for all transitions is crude, and those within an ion's own shell, which colour many such crystals, are missing.", "A weaker band lies below the main absorption, and the onset at 1 per μm may be either's.", "The remaining notes are on the crystal's structure and ground state.", "Without a U, the gap in r²SCAN of a compound with moments on an open d shell can be several times too narrow."]}, "run_times": {"this_property": ["HSE06 single point with band energies (80 atoms, 8 k-points, bands at 5 k-points, spin-polarised): 5.3 min on 32 vCPUs (AMD EPYC).", "r²SCAN single point with independent-particle optics, 2 runs (80 atoms, 48 k-points, spin-polarised): 4.1 min (1 k-point for the optics, 145 empty bands) and 2.0 h (239 empty bands) on 16 vCPUs (AMD EPYC).", "Together these used 36 vCPU-hours."]}}